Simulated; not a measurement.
{"formula": "Gd3Os4Ge13", "space_group": "Pm-3n", "property": "electric field gradients and quadrupole couplings", "method": {"name": "r²SCAN", "program": "dft", "known_error": "These runs use the DFT code's usual PAW data, as the ground state did."}, "notes": ["The gradients are for atoms at rest. Vzz is the tensor's principal value of largest size. A coupling is the size of eQVzz/h, for the isotope's tabulated quadrupole moment Q (Stone, IAEA, INDC(NDS)-0833, 2021). A site's number counts its element's sites in the structure's order.", "Spin–orbit coupling is left out, which can move the gradients at and beside Gd and Os. In our tests it moved some heavy elements' by next to nothing, and Bi's in Bi₂Se₃ by over half.", "The gradient at Gd is less sure than the known error says: in our tests on three metals, Gd's was 0.4 to 1.6 times the measured one.", "We haven't compared a gradient at Os with measurement, so the known error doesn't cover it.", "The gradients are those of the magnetic state, whose order, uneven filling of the orbitals or slight distortion can give a site a gradient or an asymmetry that the structure's symmetry forbids. Where it makes a site's atoms differ, the largest is given. An NQR line leaves out the hyperfine field of that order, which would split it.", "The remaining notes are on the crystal's structure and ground state.", "r²SCAN can choose the wrong magnetic order in a metal."], "caution": "Some of these results are doubtful; see the notes after them.", "structure": {"cell": {"a": 9.054}, "sites": [["Gd", "6c", 0.25, 0, 0.5], ["Os", "8e", 0.25, 0.25, 0.25], ["Ge", "2a", 0, 0, 0], ["Ge", "24k", 0, 0.1442, 0.294]], "relaxed_in": "r²SCAN", "starting_structure": "a calculated one from the Materials Project"}, "values": {"sites": {"Gd": {"Vzz_1e21_V_per_m2": 19.8, "asymmetry": 0.0, "isotope": "155Gd", "quadrupole_coupling_size_MHz": 608, "highest_NQR_line_MHz": 304}, "Os": {"Vzz_1e21_V_per_m2": 4.71, "asymmetry": 0.0, "Vzz_axis": "along ⟨111⟩", "isotope": "189Os", "quadrupole_coupling_size_MHz": 98.0, "highest_NQR_line_MHz": 49.0}, "Ge1": {"Vzz_1e21_V_per_m2": 0.01}, "Ge2": {"Vzz_1e21_V_per_m2": 19.8, "asymmetry": 0.76, "isotope": "73Ge", "quadrupole_coupling_size_MHz": 93.8, "highest_NQR_line_MHz": 14.9}}}, "ground_state": {"method": "r²SCAN", "program": "dft", "energy_above_hull_meV_per_atom": 44, "magnetic_order": "antiferromagnetic", "kind_of_order_is_decided_in_this_method": false}, "notes_on_the_results": {"notes": ["Among the atoms of Os, Vzz lies along 4 different directions.", "By Löwdin's projections in the DFT code, Os's d orbitals hold 7.22 electrons, and dxy + dx²−y² − (dxz + dyz)/2 − dz² is +0.16, with z along the axis of Vzz. These counts move charge from anions to cations, so they compare only between sites with like neighbours, and to about 0.03 electron. A positive imbalance makes Vzz more positive, but uneven p orbitals, which aren't counted, often outweigh it.", "At Gd, Ge1 and Ge2, a coarser mesh of k-points may change the gradient by up to a quarter, or by 0.04 × 10²¹ V/m² where it is small.", "At Ge1 the asymmetry comes out as 0.00, and 73Ge's coupling and highest NQR line as 0.046 and 0.008 MHz. Only Vzz is given as a value, and it shows only that the gradient is near zero, since in a metal so small a one may be mostly the k-mesh's noise.", "The remaining notes are on the crystal's structure and ground state.", "The magnetic order is undecided, since the lowest states are too close to rank with confidence."]}, "run_times": {"this_property": ["r²SCAN single point with electric field gradients (40 atoms, 128 k-points, spin-polarised): 2.1 min on 16 vCPUs (Intel Xeon).", "r²SCAN single point with electric field gradients on a coarser k-mesh as a check (40 atoms, 5×5×5 k-mesh, spin-polarised): 5.8 min on 16 vCPUs (Intel Xeon).", "r²SCAN single point (40 atoms, 128 k-points, spin-polarised): 12 min on 16 vCPUs (Intel Xeon).", "Together these used 5.3 vCPU-hours."]}}